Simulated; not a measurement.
{"formula": "YNi2B2C", "space_group": "I4/mmm", "property": "formation and cohesive energy", "units": {"formation energy": "eV per atom", "cohesive energy": "eV per atom"}, "notes": ["These energies are for 0 K, without zero-point motion, and without spin–orbit coupling unless their method names it.", "The starting structure is a calculated one from the Materials Project, with 6 atoms in the primitive cell.", "Each ground state has the lowest of a few collinear magnetic orders, which needn't be the real crystal's.", "A method without structure_from relaxed the crystal itself. Its time sums all of its runs on this crystal, with any search of magnetic orders. A method with structure_from starts from that ground state, whose runs its time leaves out, and so does one with relaxed_again_from, which then relaxes the crystal by its own method. Runs on elements and free atoms, which many crystals share, are mostly left out too. Machines differ, so like runs' times can differ severalfold. K-points are counted before symmetry."], "notes_on_several_methods": [{"methods": ["B3LYP", "HSE06", "HSE06+D3", "HSEsol", "PBE0", "r²SCAN0", "r²SCANh"], "note": "Elemental Ni's magnetic order and energy are in doubt, since its d orbitals have several states. In our tests in HSE06, a ferromagnet of lower symmetry lay 0.05 eV per atom below the cubic one that was compared."}], "calculated": {"the local density approximation": [{"method": "LDA", "program": "our DFT code", "notes": ["Its PAW files were made for PBE, and in tests two programs' LDA formation energies typically differed by 0.01 eV per atom, and by 0.02 in oxides."], "values": {"formation energy": -0.583}, "magnetic_order": "none", "vCPU_hours": 0.058, "longest_run": "Our DFT code, LDA relaxation (6 atoms, 800 k-points, 7 steps): 26 s on 4 vCPUs (Intel Xeon)"}], "GGAs": [{"method": "BLYP", "program": "our DFT code", "values": {"formation energy": -0.525}, "magnetic_order": "none", "vCPU_hours": 0.11, "longest_run": "Our DFT code, BLYP relaxation (6 atoms, 576 k-points, 7 steps): 12 s on 4 vCPUs (AMD EPYC)"}, {"method": "PBE", "program": "our DFT code", "values": {"formation energy": -0.52}, "magnetic_order": "none", "vCPU_hours": 0.097, "longest_run": "Our DFT code, PBE single point (12 atoms, 256 k-points, spin-polarised, light settings): 17 s on 4 vCPUs (Intel Xeon)"}, {"method": "PBEsol", "program": "our DFT code", "values": {"formation energy": -0.558}, "magnetic_order": "none", "vCPU_hours": 0.12, "longest_run": "Our DFT code, PBEsol relaxation (6 atoms, 576 k-points, 7 steps): 22 s on 4 vCPUs (Intel Xeon)"}, {"method": "revPBE", "program": "our DFT code", "values": {"formation energy": -0.501}, "magnetic_order": "none", "vCPU_hours": 0.1, "longest_run": "Our DFT code, revPBE relaxation (6 atoms, 576 k-points, 7 steps): 11 s on 4 vCPUs (AMD EPYC)"}, {"method": "RPBE", "program": "our DFT code", "values": {"formation energy": -0.494}, "magnetic_order": "none", "vCPU_hours": 0.098, "longest_run": "Our DFT code, RPBE relaxation (6 atoms, 576 k-points, 7 steps): 11 s on 4 vCPUs (AMD EPYC)"}], "GGAs with dispersion forces": [{"method": "BEEF-vdW", "program": "VASP 6.6.1", "values": {"formation energy": -0.499}, "magnetic_order": "none"}, {"method": "optB86b-vdW", "program": "VASP 6.6.1", "values": {"formation energy": -0.564}, "magnetic_order": "none"}, {"method": "PBE+D3", "program": "our DFT code", "values": {"formation energy": -0.544}, "magnetic_order": "none", "vCPU_hours": 0.11, "longest_run": "Our DFT code, PBE+D3 relaxation (6 atoms, 576 k-points, 7 steps): 22 s on 4 vCPUs (Intel Xeon)"}, {"method": "rev-vdW-DF2", "program": "VASP 6.6.1", "values": {"formation energy": -0.561}, "magnetic_order": "none"}, {"method": "revPBE+D3", "program": "our DFT code", "values": {"formation energy": -0.543}, "magnetic_order": "none", "vCPU_hours": 0.097, "longest_run": "Our DFT code, revPBE+D3 single point (6 atoms, 512 k-points, spin-polarised, light settings): 10 s on 4 vCPUs (Intel Xeon)"}, {"method": "rVV10", "program": "VASP 6.6.1", "values": {"formation energy": -0.489}, "magnetic_order": "none"}, {"method": "vdW-DF-cx", "program": "VASP 6.6.1", "values": {"formation energy": -0.574}, "magnetic_order": "none"}, {"method": "vdW-DF2", "program": "VASP 6.6.1", "values": {"formation energy": -0.487}, "magnetic_order": "none"}, {"method": "vdW-DF3-opt2", "program": "VASP 6.6.1", "values": {"formation energy": -0.564}, "magnetic_order": "none"}], "meta-GGAs": [{"method": "LAK", "program": "VASP 6.6.1", "values": {"formation energy": -0.438}, "magnetic_order": "ferromagnetic, undecided", "notes_on_the_results": {"notes": ["Its formation energy is from hcp Y (space group P6_3/mmc, ferromagnetic in LAK, unlike the real metal), ferromagnetic fcc Ni (space group Fm-3m), α-rhombohedral B (space group R-3m) and graphite (space group P6_3/mmc)."]}}, {"method": "MS2", "program": "VASP 6.6.1", "values": {"formation energy": -0.45}, "magnetic_order": "none", "notes_on_the_results": {"notes": ["Its formation energy is from hcp Y (space group P6_3/mmc, ferromagnetic in MS2, unlike the real metal), ferromagnetic fcc Ni (space group Fm-3m), α-rhombohedral B (space group R-3m) and graphite (space group P6_3/mmc)."]}}, {"method": "revTPSS", "program": "VASP 6.6.1", "notes": ["In our tests this functional took one or more elements, which it isn't run on, to energies that seem too low by over 0.1 eV per atom. A compound could do the same."], "values": {"formation energy": -0.543}, "magnetic_order": "none"}, {"method": "r²SCAN", "program": "our DFT code", "values": {"formation energy": -0.562, "cohesive energy": 6.13}, "magnetic_order": "none", "vCPU_hours": 0.3, "longest_run": "Our DFT code, r²SCAN single point (6 atoms, 512 k-points, spin-polarised, light settings): 57 s on 4 vCPUs (AMD EPYC)", "notes_on_the_results": {"notes": ["Its formation energy is from hcp Y (space group P6_3/mmc, ferromagnetic in r²SCAN, unlike the real metal; the moments lower it by about 40 meV per atom), ferromagnetic fcc Ni (space group Fm-3m), α-rhombohedral B (space group R-3m) and graphite (space group P6_3/mmc)."]}}, {"method": "r²SCAN", "program": "VASP 6.6.1", "values": {"formation energy": -0.563, "cohesive energy": 6.12}, "magnetic_order": "none", "notes_on_the_results": {"notes": ["Its formation energy is from hcp Y (space group P6_3/mmc, ferromagnetic in r²SCAN, unlike the real metal; the moments lower it by about 40 meV per atom), ferromagnetic fcc Ni (space group Fm-3m), α-rhombohedral B (space group R-3m) and graphite (space group P6_3/mmc)."]}}, {"method": "r²SCAN+D3", "program": "our DFT code", "values": {"formation energy": -0.573}, "magnetic_order": "none", "vCPU_hours": 0.28, "longest_run": "Our DFT code, r²SCAN+D3 single point (6 atoms, 512 k-points, spin-polarised, light settings): 40 s on 4 vCPUs (Intel Xeon)", "notes_on_the_results": {"notes": ["Its formation energy is from hcp Y (space group P6_3/mmc, ferromagnetic in r²SCAN+D3, unlike the real metal; the moments lower it by about 40 meV per atom), ferromagnetic fcc Ni (space group Fm-3m), α-rhombohedral B (space group R-3m) and graphite (space group P6_3/mmc)."]}}, {"method": "r²SCAN+D4", "program": "our DFT code", "values": {"formation energy": -0.578}, "magnetic_order": "none", "vCPU_hours": 0.23, "longest_run": "Our DFT code, r²SCAN+D4 single point (6 atoms, 512 k-points, spin-polarised, light settings): 35 s on 4 vCPUs (Intel Xeon)", "notes_on_the_results": {"notes": ["Its formation energy is from hcp Y (space group P6_3/mmc, ferromagnetic in r²SCAN+D4, unlike the real metal; the moments lower it by about 40 meV per atom), ferromagnetic fcc Ni (space group Fm-3m), α-rhombohedral B (space group R-3m) and graphite (space group P6_3/mmc)."]}}, {"method": "r²SCAN+rVV10", "program": "our DFT code", "values": {"formation energy": -0.572, "cohesive energy": 6.32}, "magnetic_order": "none", "vCPU_hours": 0.36, "longest_run": "Our DFT code, r²SCAN+rVV10 single point (6 atoms, 147 k-points, spin-polarised): 27 s on 4 vCPUs (Intel Xeon)", "notes_on_the_results": {"notes": ["Its formation energy is from hcp Y (space group P6_3/mmc, ferromagnetic in r²SCAN+rVV10, unlike the real metal; the moments lower it by about 40 meV per atom), ferromagnetic fcc Ni (space group Fm-3m), α-rhombohedral B (space group R-3m) and graphite (space group P6_3/mmc)."]}}], "hybrid functionals": [{"method": "B3LYP", "program": "our DFT code", "values": {"formation energy": -0.523}, "magnetic_order": "none", "vCPU_hours": 1.2, "longest_run": "Our DFT code, B3LYP relaxation (6 atoms, 243 k-points, 5 steps): 72 s on 16 vCPUs (AMD EPYC)", "notes_on_the_results": {"notes": ["Its formation energy is from hcp Y (space group P6_3/mmc, antiferromagnetic in the lowest state that our search found in B3LYP, unlike the real metal), ferromagnetic fcc Ni (space group Fm-3m), α-rhombohedral B (space group R-3m) and graphite (space group P6_3/mmc)."]}}, {"method": "HSE06", "program": "our DFT code", "values": {"formation energy": -0.495}, "magnetic_order": "none", "vCPU_hours": 1.4, "longest_run": "Our DFT code, HSE06 relaxation (6 atoms, 243 k-points, 6 steps): 97 s on 16 vCPUs (AMD EPYC)", "notes_on_the_results": {"notes": ["Its formation energy is from hcp Y (space group P6_3/mmc, ferromagnetic in the lowest state that our search found in HSE06, unlike the real metal; the moments lower it by about 50 meV per atom), fcc Ni (space group Fm-3m, antiferromagnetic in the lowest state that our search found in HSE06, unlike the real metal), α-rhombohedral B (space group R-3m) and graphite (space group P6_3/mmc)."]}}, {"method": "HSE06+D3", "program": "our DFT code", "values": {"formation energy": -0.549}, "magnetic_order": "none", "vCPU_hours": 1.3, "longest_run": "Our DFT code, HSE06+D3 relaxation (6 atoms, 243 k-points, 6 steps): 88 s on 16 vCPUs (AMD EPYC)", "notes_on_the_results": {"notes": ["Its formation energy is from hcp Y (space group P6_3/mmc, antiferromagnetic in the lowest state that our search found in HSE06+D3, unlike the real metal), ferromagnetic fcc Ni (space group Fm-3m), α-rhombohedral B (space group R-3m) and graphite (space group P6_3/mmc)."]}}, {"method": "HSEsol", "program": "our DFT code", "values": {"formation energy": -0.541}, "magnetic_order": "none", "vCPU_hours": 1.4, "longest_run": "Our DFT code, HSEsol relaxation (6 atoms, 243 k-points, 6 steps): 2.0 min on 16 vCPUs (Intel Xeon)", "notes_on_the_results": {"notes": ["Its formation energy is from hcp Y (space group P6_3/mmc, ferromagnetic in the lowest state that our search found in HSEsol, unlike the real metal), ferromagnetic fcc Ni (space group Fm-3m), α-rhombohedral B (space group R-3m) and graphite (space group P6_3/mmc)."]}}, {"method": "PBE0", "program": "our DFT code", "values": {"formation energy": -0.487}, "magnetic_order": "none", "vCPU_hours": 1.4, "longest_run": "Our DFT code, PBE0 relaxation (6 atoms, 243 k-points, 6 steps): 99 s on 16 vCPUs (AMD EPYC)", "notes_on_the_results": {"notes": ["Its formation energy is from hcp Y (space group P6_3/mmc, ferromagnetic in the lowest state that our search found in PBE0, unlike the real metal), fcc Ni (space group Fm-3m, antiferromagnetic in the lowest state that our search found in PBE0, unlike the real metal), α-rhombohedral B (space group R-3m) and graphite (space group P6_3/mmc)."]}}, {"method": "r²SCAN0", "program": "our DFT code", "values": {"formation energy": -0.462}, "magnetic_order": "none", "vCPU_hours": 3.6, "longest_run": "Our DFT code, r²SCAN0 relaxation (6 atoms, 243 k-points, spin-polarised, 6 steps): 3.5 min on 16 vCPUs (AMD EPYC)", "notes_on_the_results": {"notes": ["Its formation energy is from hcp Y (space group P6_3/mmc, antiferromagnetic in the lowest state that our search found in r²SCAN0, unlike the real metal), fcc Ni (space group Fm-3m, antiferromagnetic in the lowest state that our search found in r²SCAN0, unlike the real metal), α-rhombohedral B (space group R-3m) and graphite (space group P6_3/mmc)."]}}, {"method": "r²SCANh", "program": "our DFT code", "values": {"formation energy": -0.546}, "magnetic_order": "ferromagnetic, too faint to trust", "vCPU_hours": 2.3, "longest_run": "Our DFT code, r²SCANh relaxation (6 atoms, 243 k-points, spin-polarised, 7 steps): 4.2 min on 16 vCPUs (AMD EPYC)", "notes_on_the_results": {"notes": ["Its formation energy is from hcp Y (space group P6_3/mmc, ferromagnetic in the lowest state that our search found in r²SCANh, unlike the real metal; the moments lower it by about 75 meV per atom), ferromagnetic fcc Ni (space group Fm-3m), α-rhombohedral B (space group R-3m) and graphite (space group P6_3/mmc)."]}}]}, "without_a_value": [{"methods": ["AM05 in VASP"], "why": "Our set-up doesn't run it."}, {"methods": ["optB88-vdW in VASP"], "why": "Our set-up doesn't run it."}, {"methods": ["PBE+U in our DFT code"], "why": "Our set-up doesn't run it: PBE+U's Hubbard U and elements' energies were fitted to oxides, and don't hold in an alloy."}, {"methods": ["SCAN in VASP"], "why": "Our set-up doesn't run it."}, {"methods": ["OFR2 in VASP"], "why": "Our set-up doesn't run it."}]}